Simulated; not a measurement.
{"formula": "LaAu2", "space_group": "I4_1/amd", "property": "orbital make-up of the electronic states", "method": {"name": "r²SCAN, with Löwdin's projections of the states", "program": "our DFT code", "known_error": "In our tests on 61 crystals, our DFT code and VASP agreed within 0.05 eV on a centre and 1 point on a share nine times in ten, but another choice of orbitals often changes a share by 10 to 60% of itself, and typically moves a centre by 0.1 eV, or by 0.3 for an early metal's d and 0.7 for a metal's p."}, "notes": ["Our DFT code projects the states on free atoms' orbitals, made orthogonal by Löwdin's method, and our own script averages over energy, so counts and shares are approximate.", "A shell's centre is the mean energy of the middle 80% of its filled states, over all its element's atoms, and its marks are the means around their 10% and 90% points. Its count includes its share of the bonds, so a formally empty shell has one too.", "Energies are from the Fermi level, and states are counted down to −12 eV, or −17 for La 5d. A shell may have gaps between its marks, so its centre is a mean and needn't be a level. Weight in a distant band can pull a mark far out, and the centre too.", "Densities of states are of both spins, and are converged to about 5%, except beside narrow peaks and in dips. Those at the Fermi level are averaged over about 0.1 eV, so beside a steep edge they take in its tail.", "The rest of the states lies in shells that aren't named, such as most elements' outer s, or in no orbital, as between the atoms. Most metals' empty p shells aren't projected on, so their neighbours' counts and shares take in part of that weight.", "The d shell of La is wide enough to take in part of the neighbours' states, so its weight in the filled states and at the Fermi level can be too high.", "The f shell of La is empty in the free atom, so its count is mixed in from other states, and its weight in the filled states and at the Fermi level depends much on the projection.", "These states are calculated without spin–orbit coupling, which would split Au 5d."], "caution": "The crystal's structure or ground state is in some doubt; see the notes after the results.", "structure": {"origin_choice": 2, "cell": {"a": 4.092, "c": 18.116}, "sites": [["La", "4a", 0, 0.75, 0.125], ["Au", "8e", 0, 0.25, 0.2992]], "relaxed_in": "r²SCAN", "starting_structure": "a calculated one from the Alexandria database"}, "values": {"filled_shells": {"La 5d": {"electrons_per_atom": 2.1, "centre_eV": -2.81, "lower_mark_eV": -6.0, "upper_mark_eV": -0.3}, "La 4f": {"electrons_per_atom": 0.2, "centre_eV": -2.66, "lower_mark_eV": -5.6, "upper_mark_eV": -0.2}, "Au 5d": {"electrons_per_atom": 9.6, "centre_eV": -4.87, "lower_mark_eV": -6.2, "upper_mark_eV": -3.4}}, "states_at_the_fermi_level_per_eV_per_atom": 0.48, "mean_states_per_eV_per_atom_in_ranges_from_the_fermi_level": {"−1.5 to 0 eV": 0.37, "−0.3 to 0 eV": 0.46, "0 to 0.3 eV": 0.5, "0 to 1.5 eV": 0.98}, "shares_at_the_fermi_level_percent": {"La 5d": 51, "La 4f": 8, "Au 5d": 7, "the rest": 34}, "states_at_the_fermi_level_per_eV_per_atom_of_its_element": {"La 5d": 0.74, "La 4f": 0.11, "Au 5d": 0.05}}, "ground_state": {"method": "r²SCAN", "program": "our DFT code", "energy_above_hull_meV_per_atom": 43, "magnetic_order": "none"}, "notes_on_the_results": {"notes": ["Within 1.5 eV of the Fermi level the density of states, per eV and atom and averaged over about 0.1 eV, is highest (1.85) at the upper end of that range. Within 1.5 eV of the Fermi level it is lowest (0.19) at −1.00 eV.", "The remaining notes are on the crystal's structure and ground state.", "The crystal lies 43 meV per atom above another structure of this formula, one built by analogy with a form of LaCu₂, in space group P6/mmm.", "Another structure of this formula, one from the Materials Project in space group Imma, lies 41 meV per atom below the crystal."]}, "run_times": {"this_property": ["Our DFT code, r²SCAN single point with density of states (6 atoms, 9×9×9 k-mesh, 17×17×17 k-mesh for the density of states): 20 s on 16 vCPUs (Intel Xeon)."]}}